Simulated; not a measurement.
{"material": "amorphous SiO₂/largely crystalline HfO₂ with an oxide layer of 50% Be and 50% Nb, at 10.9×10¹⁴ cations/cm²", "family": "thinner and thicker dipole layers between amorphous silica and largely crystalline hafnia", "design": {"dopant": "Nb", "codopant": "Be", "share": 50, "cations": 12}, "added_cations_1e14_per_cm2": {"Be": 5.44, "Nb": 5.44}, "method": "Learned potentials made this structure. NEP89 quenched the two films, and PET-MAD relaxed them, and then, with every mass set to 25 u, melted the middle of the stack at 5000 K, held it at 3200 K for 4.5 ps, cooled it to 1400 K in 9 ps and then to 100 K, and relaxed it. r²SCAN at 500 eV (PAW, Γ point, dipole correction) then relaxed it for up to 12 steps, towards 0.12 eV/Å. Atoms tagged 0 stayed where the potentials put them, and those tagged 2 moved as one body. The undoped stacks' and crystalline oxides' values were calculated beforehand in the DFT code, with the same PAW files. A threshold shift is the vacuum step of a blank, which is the same stack with a layer of HfO₂, less this stack's. The blank's layer has as many cations as this one. What HSE06 adds to the blank is taken from a blank with eight. No cell was tested for whether bonds still join the silica to the hafnia.", "check_against_measurements": "At this dose the method failed its check. With La, Al and Y, mean shifts from the blank were 0.37 V off, where predicting no shift gives 0.29, though the three came out in the measured order. From the stack with no layer, which wasn't the check's zero, they were 0.20 V off. The measured values were interpolated or scaled from other doses, and the other elements and quantities are unchecked at this one. No measured shift was compared for Be. No measured shift was compared for Nb.", "limits": "There is no silicon channel, gate metal or fixed charge, and the layer was put at the interface by hand. The potentials have no explicit long-range electrostatics. PET-MAD's energies favour large dipoles more than r²SCAN's do, so it probably exaggerates differences between layers. The slab's free faces can set its gap. The melt's height is fixed by an assumed volume for each oxide, which the added thickness mostly repeats.", "note": "This is one small glass. Its step scatters from glass to glass by 0.6 to 1.2 V, depending on the layer, so only the mean of many is a prediction. A state's shares are as the DFT code divides it among the atoms, and another division would give other shares.", "zero_of_the_shifts": "The blank only adds HfO₂ to HfO₂, which should shift nothing, yet its vacuum step lies 0.41 ± 0.05 V from that of the stack with no layer, for an unknown cause. So the zero of these shifts is unsure by about that much, and those from the blank were mostly more negative than the measured ones. This layer's mean shift is negative from the blank and positive from the stack with no layer, so the calculation doesn't show which way it moves a threshold.", "threshold_shift_of_all_cells_V": {"mean": -0.128, "standard_error": 0.07, "cells": 126, "mean_from_the_stack_with_no_layer": 0.292}, "r2SCAN": {"vacuum_step_hafnia_less_silica_eV": -1.97, "slab_gap_eV": 3.181, "highest_filled_state_shares": {"O": 0.93, "Si": 0.04, "Hf": 0.0, "Nb": 0.0, "Be": 0.03}, "lowest_empty_state_shares": {"O": 0.34, "Si": 0.01, "Hf": 0.03, "Nb": 0.62, "Be": 0.0}, "threshold_shift_V": -0.159, "largest_force_left_eV_per_angstrom": 0.112, "dopants": {"Be": {"effective_coordination_number": 2.87, "oxygen_bond_angstrom": 1.543, "share_of_its_oxygens_on_Si": 0.6, "share_of_its_oxygens_on_Hf": 0.07}, "Nb": {"effective_coordination_number": 4.04, "oxygen_bond_angstrom": 1.885, "share_of_its_oxygens_on_Si": 0.25, "share_of_its_oxygens_on_Hf": 0.46}}, "Si_O_Si_bridges": 41, "oxygens_on_one_Si": 14, "O_O_bonds": 0}, "structure_from_the_learned_potentials": {"cell_angstrom": [10.5, 10.5, 30.0], "elements": "O Si O O O O O O O O O O O Si Si Si O O Si Si O O O O Si Si O Si Si O Si O Si O O O O Si O Si Si O O O Si O O O O O Si O O O O O O O Si O Si O Si O O Si Si Si Si O O O O Hf O O O Hf O O O Hf O O Hf O O Hf Hf O O Hf O O O O Hf O O O O Hf Hf O Hf O Hf Hf O Hf O O O Hf O O Hf O O Hf O O O Hf Hf O Hf O O O O Hf Hf O O Hf O O O O O Hf O O Nb O O Be O O O O O O Nb Be O Be O Nb Nb O O O Nb O O Be Be O O Nb O O Be O O", "tags": "100110001110111100110010000011100110110001111101011010011110000111001100121121222111221122211111122121222221211212221121221121112212211221112221111111111111111111111111111111111", "positions_angstrom": [[7.429, 9.346, 12.198], [8.002, 7.991, 6.182], [7.133, 3.147, 7.553], [8.006, 6.436, 9.5], [1.711, 6.644, 10.889], [8.863, 3.274, 5.646], [6.727, 7.056, 5.796], [1.797, 2.548, 8.632], [9.619, 0.152, 11.799], [5.212, 2.702, 14.804], [3.464, 8.464, 10.478], [3.029, 1.208, 6.718], [1.089, 9.061, 11.307], [5.938, 9.924, 12.199], [0.146, 4.057, 11.331], [5.441, 3.362, 16.24], [7.755, 9.486, 5.521], [6.931, 1.698, 5.296], [4.817, 4.834, 11.556], [4.305, 7.442, 13.364], [6.109, 5.636, 7.928], [7.339, 0.576, 7.657], [9.916, 2.706, 10.565], [2.779, 5.827, 8.534], [5.842, 5.8, 6.341], [6.678, 1.872, 8.424], [9.803, 2.257, 8.101], [6.895, 0.259, 6.098], [4.706, 9.033, 9.643], [0.559, 8.605, 17.025], [2.27, 8.021, 11.446], [10.271, 7.116, 8.314], [10.006, 3.238, 6.783], [1.59, 0.751, 12.579], [7.681, 4.962, 13.99], [5.298, 10.439, 6.1], [5.942, 5.33, 10.504], [8.614, 3.94, 13.153], [10.113, 4.796, 7.229], [2.876, 5.554, 6.934], [8.895, 7.682, 8.972], [7.225, 1.98, 9.914], [9.352, 4.802, 11.945], [5.825, 0.89, 12.963], [8.968, 9.154, 11.821], [4.069, 3.082, 17.179], [8.03, 8.326, 7.767], [3.424, 4.67, 10.752], [1.516, 6.285, 6.349], [5.104, 8.802, 13.008], [0.714, 0.115, 11.431], [4.183, 9.732, 8.266], [7.757, 2.789, 12.304], [0.881, 2.665, 6.134], [4.234, 6.1, 6.211], [9.112, 8.584, 10.297], [2.759, 7.814, 12.989], [5.433, 10.085, 10.66], [2.245, 5.424, 9.997], [3.01, 3.944, 6.741], [10.464, 6.344, 6.89], [6.355, 4.455, 5.526], [4.367, 0.51, 7.304], [0.851, 4.577, 9.969], [0.822, 0.676, 9.915], [6.405, 6.315, 9.348], [2.219, 2.569, 7.052], [7.271, 3.165, 5.94], [0.378, 2.082, 9.288], [5.689, 7.778, 9.379], [9.401, 7.14, 5.884], [5.075, 1.674, 8.206], [3.775, 9.886, 20.868], [9.14, 10.083, 24.276], [2.085, 4.527, 16.157], [0.458, 9.921, 20.757], [5.64, 8.62, 22.882], [9.148, 5.809, 20.582], [2.14, 0.843, 22.696], [2.14, 3.368, 22.884], [7.39, 0.877, 24.651], [7.582, 8.374, 18.989], [3.864, 4.719, 20.741], [5.546, 7.415, 18.942], [7.389, 7.501, 23.172], [3.888, 6.128, 24.643], [3.837, 5.842, 17.634], [3.954, 3.25, 19.352], [2.14, 10.085, 24.277], [3.891, 8.936, 24.703], [9.138, 0.837, 22.692], [5.54, 0.534, 20.632], [7.352, 1.924, 21.058], [8.59, 4.474, 16.712], [2.064, 4.493, 18.837], [7.386, 7.219, 20.863], [7.42, 3.237, 19.438], [3.89, 0.877, 24.647], [2.14, 8.618, 22.885], [5.339, 0.251, 15.664], [5.64, 6.094, 22.69], [2.112, 5.815, 20.59], [3.89, 2.252, 23.176], [9.14, 3.363, 22.887], [5.64, 4.837, 24.272], [7.387, 3.687, 24.702], [3.888, 7.504, 23.174], [0.296, 3.16, 19.338], [7.389, 8.935, 24.699], [3.783, 8.474, 19.38], [3.927, 1.983, 21.036], [0.391, 3.684, 24.702], [0.445, 4.676, 20.803], [5.641, 10.086, 24.276], [9.141, 8.614, 22.884], [0.387, 6.125, 24.652], [9.083, 0.495, 20.551], [3.942, 7.214, 21.019], [9.143, 6.087, 22.691], [2.108, 0.624, 20.58], [2.134, 6.092, 22.693], [3.89, 3.687, 24.702], [8.874, 9.809, 15.322], [0.357, 8.443, 19.298], [0.389, 7.498, 23.177], [4.941, 10.118, 18.707], [5.676, 5.878, 20.54], [9.699, 3.218, 14.066], [0.39, 8.934, 24.703], [7.389, 6.128, 24.643], [5.676, 1.89, 19.136], [2.139, 4.836, 24.275], [7.389, 2.25, 23.177], [0.341, 7.22, 21.014], [2.112, 7.245, 19.155], [0.39, 2.249, 23.176], [5.64, 3.37, 22.881], [7.197, 9.878, 20.433], [7.382, 4.683, 20.913], [0.381, 1.937, 21.01], [5.642, 0.844, 22.695], [9.14, 4.835, 24.276], [0.388, 0.875, 24.647], [9.062, 1.879, 19.147], [7.926, 5.705, 15.756], [5.838, 4.972, 16.136], [1.193, 3.625, 12.429], [1.542, 0.637, 14.061], [0.466, 2.654, 17.32], [6.959, 7.136, 16.884], [9.201, 7.111, 18.973], [4.534, 7.165, 14.957], [9.125, 4.354, 19.159], [4.706, 6.09, 12.607], [2.208, 9.55, 16.754], [8.292, 2.39, 10.866], [5.739, 4.43, 19.065], [5.405, 1.237, 14.466], [9.382, 6.934, 15.478], [2.013, 2.702, 16.428], [5.96, 0.578, 17.352], [1.38, 9.786, 14.92], [2.232, 2.029, 19.147], [6.627, 2.459, 16.984], [10.054, 8.648, 14.967], [2.738, 0.793, 16.668], [2.076, 9.757, 18.786], [0.65, 3.032, 13.71], [6.202, 2.413, 12.417], [9.226, 9.601, 19.054], [9.7, 8.375, 13.071], [5.049, 6.821, 16.736], [7.249, 9.861, 17.529], [1.53, 2.093, 14.692], [2.494, 5.145, 17.488], [3.715, 8.434, 17.091], [5.189, 3.44, 12.162]]}, "structure_after_r2SCAN": {"cell_angstrom": [10.5, 10.5, 30.0], "elements": "O Si O O O O O O O O O O O Si Si Si O O Si Si O O O O Si Si O Si Si O Si O Si O O O O Si O Si Si O O O Si O O O O O Si O O O O O O O Si O Si O Si O O Si Si Si Si O O O O Hf O O O Hf O O O Hf O O Hf O O Hf Hf O O Hf O O O O Hf O O O O Hf Hf O Hf O Hf Hf O Hf O O O Hf O O Hf O O Hf O O O Hf Hf O Hf O O O O Hf Hf O O Hf O O O O O Hf O O Nb O O Be O O O O O O Nb Be O Be O Nb Nb O O O Nb O O Be Be O O Nb O O Be O O", "tags": "100110001110111100110010000011100110110001111101011010011110000111001100121121222111221122211111122121222221211212221121221121112212211221112221111111111111111111111111111111111", "positions_angstrom": [[7.362, 9.522, 12.067], [8.002, 7.991, 6.182], [7.133, 3.147, 7.553], [8.004, 6.449, 9.52], [1.615, 6.627, 10.873], [8.863, 3.274, 5.646], [6.727, 7.056, 5.796], [1.797, 2.548, 8.632], [9.63, 0.186, 11.785], [4.858, 2.714, 14.764], [3.421, 8.359, 10.404], [3.029, 1.208, 6.718], [1.051, 9.051, 11.271], [5.844, 9.982, 12.172], [0.085, 4.057, 11.33], [5.022, 3.324, 16.22], [7.755, 9.486, 5.521], [6.931, 1.698, 5.296], [4.798, 4.87, 11.554], [4.266, 7.475, 13.335], [6.109, 5.636, 7.928], [7.339, 0.576, 7.657], [9.898, 2.686, 10.57], [2.779, 5.827, 8.534], [5.842, 5.8, 6.341], [6.678, 1.872, 8.424], [9.803, 2.257, 8.101], [6.895, 0.259, 6.098], [4.665, 9.013, 9.632], [0.089, 8.582, 16.909], [2.22, 7.999, 11.397], [10.271, 7.116, 8.314], [10.006, 3.238, 6.783], [1.617, 0.721, 12.55], [7.443, 4.947, 13.878], [5.298, 10.439, 6.1], [5.911, 5.356, 10.493], [8.484, 3.97, 13.108], [10.113, 4.796, 7.229], [2.876, 5.554, 6.934], [8.895, 7.682, 8.972], [7.212, 1.949, 9.919], [9.265, 4.802, 11.902], [5.688, 0.939, 12.933], [8.896, 9.23, 11.752], [3.611, 3.031, 17.101], [8.03, 8.326, 7.767], [3.386, 4.716, 10.785], [1.516, 6.285, 6.349], [5.112, 8.812, 13.012], [0.72, 0.111, 11.401], [4.183, 9.732, 8.266], [7.707, 2.758, 12.274], [0.881, 2.665, 6.134], [4.234, 6.1, 6.211], [9.084, 8.65, 10.247], [2.734, 7.839, 12.936], [5.269, 10.116, 10.664], [2.208, 5.424, 9.989], [3.01, 3.944, 6.741], [10.464, 6.344, 6.89], [6.355, 4.455, 5.526], [4.367, 0.51, 7.304], [0.836, 4.538, 9.972], [0.815, 0.677, 9.89], [6.404, 6.332, 9.342], [2.219, 2.569, 7.052], [7.271, 3.165, 5.94], [0.375, 2.092, 9.285], [5.712, 7.809, 9.387], [9.401, 7.14, 5.884], [5.075, 1.674, 8.206], [3.218, 9.744, 20.803], [8.57, 9.912, 24.169], [1.532, 4.403, 16.086], [-0.102, 9.785, 20.642], [5.07, 8.449, 22.776], [8.591, 5.66, 20.464], [1.57, 0.672, 22.589], [1.571, 3.197, 22.777], [6.82, 0.706, 24.545], [7.063, 8.211, 18.846], [3.299, 4.582, 20.668], [4.972, 7.291, 18.861], [6.819, 7.33, 23.065], [3.318, 5.956, 24.537], [3.323, 5.742, 17.433], [3.403, 3.132, 19.279], [1.57, 9.914, 24.17], [3.321, 8.764, 24.597], [8.568, 0.666, 22.586], [4.985, 0.378, 20.532], [6.782, 1.768, 20.955], [8.401, 4.535, 16.534], [1.552, 4.384, 18.725], [6.836, 7.068, 20.733], [6.845, 3.087, 19.332], [3.32, 0.706, 24.54], [1.57, 8.447, 22.778], [4.91, 0.258, 15.538], [5.071, 5.923, 22.584], [1.547, 5.685, 20.475], [3.32, 2.081, 23.07], [8.57, 3.192, 22.781], [5.07, 4.666, 24.166], [6.817, 3.516, 24.596], [3.318, 7.332, 23.067], [-0.295, 3.016, 19.212], [6.819, 8.764, 24.592], [3.229, 8.358, 19.302], [3.35, 1.836, 20.938], [-0.179, 3.513, 24.596], [-0.117, 4.533, 20.662], [5.071, 9.915, 24.169], [8.572, 8.443, 22.778], [-0.183, 5.954, 24.546], [8.509, 0.334, 20.442], [3.37, 7.072, 20.918], [8.573, 5.916, 22.585], [1.556, 0.497, 20.464], [1.564, 5.92, 22.587], [3.32, 3.516, 24.595], [8.53, 9.949, 15.141], [-0.179, 8.321, 19.183], [-0.181, 7.327, 23.071], [4.405, 9.99, 18.633], [5.121, 5.737, 20.453], [9.551, 3.313, 14.079], [-0.18, 8.763, 24.597], [6.819, 5.957, 24.537], [5.091, 1.766, 19.061], [1.57, 4.664, 24.169], [6.819, 2.079, 23.071], [-0.194, 7.076, 20.909], [1.571, 7.111, 19.024], [-0.18, 2.078, 23.07], [5.07, 3.198, 22.775], [6.647, 9.742, 20.327], [6.82, 4.538, 20.814], [-0.166, 1.795, 20.889], [5.072, 0.672, 22.588], [8.57, 4.664, 24.169], [-0.182, 0.704, 24.541], [8.498, 1.732, 19.053], [7.524, 5.681, 15.662], [5.492, 4.911, 16.142], [1.097, 3.649, 12.47], [1.35, 0.592, 14.008], [-0.074, 2.474, 17.23], [6.568, 7.033, 17.009], [8.704, 6.971, 18.878], [4.433, 7.199, 14.935], [8.535, 4.213, 19.032], [4.709, 6.124, 12.61], [1.78, 9.478, 16.675], [8.289, 2.344, 10.866], [5.172, 4.324, 18.984], [5.081, 1.279, 14.367], [8.795, 7.072, 15.391], [1.541, 2.594, 16.448], [5.408, 0.506, 17.274], [1.047, 9.756, 14.847], [1.696, 1.916, 19.015], [6.178, 2.426, 17.026], [9.653, 8.701, 14.907], [2.363, 0.701, 16.674], [1.568, 9.646, 18.718], [0.495, 3.086, 13.737], [6.152, 2.413, 12.348], [8.675, 9.458, 18.93], [9.517, 8.379, 13.001], [4.646, 6.743, 16.744], [6.698, 9.802, 17.441], [1.238, 2.009, 14.677], [1.964, 5.07, 17.386], [3.248, 8.324, 16.993], [5.166, 3.474, 12.155]]}, "run_times": ["melt and quench of 2 cells with the learned potential PET-MAD, 64 runs (177 atoms): 2,100 to 5,420 s each on 4 vCPUs (AMD EPYC, Intel Xeon).", "r²SCAN relaxation, 127 runs (177 atoms): 115 to 738 s each on 16 vCPUs (AMD EPYC, Intel Xeon).", "HSE06 single point, 4 runs (177 atoms): 435 to 541 s each on 16 vCPUs (AMD EPYC)."]}